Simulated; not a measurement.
{"formula": "Ti2Pt2GaSb", "space_group": "I-42d", "property": "phonon spectrum", "method": {"name": "harmonic phonons by finite displacements in r²SCAN", "program": "The DFT code for the forces and phonopy 4.13 for the interpolation, with our own scripts for the force constants and sums", "known_error": "In our tests of r²SCAN on insulators without moments, the highest optical frequency at Γ, without any longitudinal shift, was typically 1.3% from the measured one (91 crystals) and the entropy at 298 K 1.2% (62), with nine in ten within about 6 and 4%, but one soft polar mode was 30% too low."}, "notes": ["The force constants are from frozen waves at 4 distinct wavevectors, on a superlattice that is at least 12 Å across.", "The LO–TO splitting is from Born charges and ε∞ found by perturbation theory with r²SCAN.", "The optical frequencies at Γ are without the shift of the longitudinal modes.", "The sums over the modes are given whether or not the crystal survives to each temperature, and leave out anharmonicity and thermal expansion.", "An instability between the calculated wavevectors could be missed, as could a weak one to a uniform strain.", "The Debye temperature is that of a Debye spectrum with the same mean frequency, and can lie far from the usual one, which rests on the sound waves.", "The dispersion's lines are in the reciprocal axes of the conventional cell, and run from Γ up to the wave that doubles the primitive cell. A point with * is interpolated, which is least sure for the lowest branches, and can make a real mode imaginary. At ζ = 0 the longitudinal modes have their shift for that direction.", "Wavevectors q are in the reciprocal axes of the conventional cell.", "The values leave out spin–orbit coupling.", "The remaining notes are on the crystal's structure and ground state.", "In an intermetallic compound, boride, carbide or silicide of a transition metal, the gap in r²SCAN can be too wide as well as too narrow.", "With spin–orbit coupling a gap in r²SCAN is usually too narrow, so it needn't be nearer the real one than the gap without."], "structure": {"cell": {"a": 6.087, "c": 12.15}, "sites": [["Ti", "8c", 0, 0, 0.2438], ["Pt", "8d", 0.2412, 0.25, 0.125], ["Ga", "4a", 0, 0, 0], ["Sb", "4b", 0, 0, 0.5]], "relaxed_in": "r²SCAN", "starting_structure": "a calculated one from the Open Quantum Materials Database"}, "values": {"has_imaginary_modes": false, "highest_frequency_cm-1": 292, "optical_frequencies_at_gamma_cm-1": [96, 96, 98, 98, 109, 111, 128, 128, 143, 143, 146, 150, 163, 163, 171, 171, 184, 184, 185, 190, 191, 223, 223, 232, 243, 243, 254, 254, 273, 278, 278, 286, 286], "highest_longitudinal_frequency_at_gamma_cm-1": 291, "frequencies_at_zone_boundary_cm-1": {"q = (1/2, 0, 1/2)": [66, 66, 75, 78, 91, 92, 105, 108, 114, 118, 126, 127, 149, 154, 166, 171, 174, 174, 179, 180, 183, 186, 188, 193, 228, 229, 233, 236, 249, 252, 257, 263, 275, 281, 285, 288], "q = (0, 0, 1)": [66, 66, 68, 68, 98, 98, 99, 99, 109, 109, 143, 143, 146, 146, 167, 167, 168, 168, 176, 176, 178, 178, 178, 178, 235, 235, 239, 239, 257, 257, 266, 266, 276, 276, 283, 283], "q = (1/2, 1/2, 0)": [76, 76, 81, 81, 82, 82, 93, 93, 123, 123, 136, 136, 164, 164, 180, 180, 181, 181, 183, 183, 184, 184, 188, 188, 218, 218, 229, 229, 244, 244, 259, 259, 276, 276, 292, 292]}, "dispersion_cm-1": {"(ζ, 0, 0)": {"ζ = 0": [0, 0, 0, 96, 96, 98, 98, 109, 111, 128, 128, 143, 143, 146, 150, 163, 163, 171, 171, 184, 185, 190, 190, 191, 223, 232, 240, 243, 243, 254, 254, 273, 278, 279, 286, 291], "ζ = 1/2*": [66, 68, 77, 78, 92, 94, 98, 109, 111, 122, 123, 129, 145, 162, 163, 166, 172, 178, 178, 183, 183, 186, 188, 192, 226, 228, 233, 240, 249, 251, 255, 268, 273, 282, 283, 288], "ζ = 1": [66, 66, 68, 68, 98, 98, 99, 99, 109, 109, 143, 143, 146, 146, 167, 167, 168, 168, 176, 176, 178, 178, 178, 178, 235, 235, 239, 239, 257, 257, 266, 266, 276, 276, 283, 283]}, "(ζ, ζ, 0)": {"ζ = 0": [0, 0, 0, 96, 96, 98, 98, 109, 111, 128, 128, 143, 143, 146, 150, 163, 163, 171, 171, 184, 185, 190, 190, 191, 223, 232, 240, 243, 243, 254, 254, 273, 278, 279, 286, 291], "ζ = 1/4*": [40, 51, 86, 88, 89, 95, 98, 99, 108, 127, 130, 132, 149, 157, 157, 170, 175, 177, 182, 183, 184, 188, 189, 190, 220, 233, 237, 237, 243, 247, 254, 268, 272, 283, 287, 291], "ζ = 1/2": [76, 76, 81, 81, 82, 82, 93, 93, 123, 123, 136, 136, 164, 164, 180, 180, 181, 181, 183, 183, 184, 184, 188, 188, 218, 218, 229, 229, 244, 244, 259, 259, 276, 276, 292, 292]}, "(0, 0, ζ)": {"ζ = 0": [0, 0, 0, 96, 96, 98, 98, 109, 112, 128, 128, 143, 143, 146, 150, 163, 163, 171, 171, 184, 184, 187, 191, 196, 223, 223, 243, 243, 252, 254, 254, 273, 278, 278, 286, 286], "ζ = 1/2*": [36, 36, 61, 88, 88, 98, 98, 103, 105, 133, 138, 141, 143, 143, 158, 166, 166, 173, 173, 178, 180, 182, 182, 190, 228, 228, 242, 242, 252, 259, 261, 269, 277, 277, 285, 285], "ζ = 1": [66, 66, 68, 68, 98, 98, 99, 99, 109, 109, 143, 143, 146, 146, 167, 167, 168, 168, 176, 176, 178, 178, 178, 178, 235, 235, 239, 239, 257, 257, 266, 266, 276, 276, 283, 283]}}, "density_of_states": {"bin_width_cm-1": 20, "percent_of_modes": [0, 1, 2, 5, 12, 5, 8, 6, 13, 14, 0, 10, 9, 7, 7]}, "mean_frequency_cm-1": 176, "mean_frequency_by_element_cm-1": {"Ti": 240, "Pt": 123, "Ga": 171, "Sb": 158}, "debye_temperature_of_the_mean_frequency_K": 337, "widest_gap_cm-1": 22, "branch_groups": [{"branches": 24, "range_cm-1": [0, 196], "kinetic_energy_percent": {"Pt": 47, "Sb": 23, "Ga": 22}}, {"branches": 12, "range_cm-1": [218, 292], "kinetic_energy_percent": {"Ti": 85}}], "zero_point_energy_meV_per_atom": 32.7, "vibrational_free_energy_meV_per_atom": {"50 K": 32, "100 K": 29, "200 K": 11, "298 K": -17, "600 K": -147, "1000 K": -378}, "vibrational_entropy_J_per_K_mol_atoms": {"50 K": 2.9, "100 K": 10.2, "200 K": 23.2, "298 K": 32.2, "600 K": 49.0, "1000 K": 61.6}, "isochoric_heat_capacity_J_per_K_mol_atoms": {"50 K": 6.3, "100 K": 15.1, "200 K": 21.6, "298 K": 23.3, "600 K": 24.5, "1000 K": 24.8}, "isochoric_specific_heat_at_298_K_J_per_g_K": 0.207, "mean_on_site_force_constant_N_per_m": {"Ti": 169, "Pt": 202, "Ga": 127, "Sb": 198}, "rms_displacement_along_one_axis_at_298_K_Å": {"Ti": 0.067, "Pt": 0.065, "Ga": 0.074, "Sb": 0.066}, "rms_displacement_along_one_axis_at_0_K_Å": {"Ti": 0.04, "Pt": 0.029, "Ga": 0.04, "Sb": 0.032}, "rms_displacement_by_axis_at_298_K_Å": {"Ti": {"c": 0.066, "perpendicular to c": 0.067}, "Pt": {"c": 0.066, "perpendicular to c": 0.065}, "Ga": {"c": 0.072, "perpendicular to c": 0.075}, "Sb": {"c": 0.067, "perpendicular to c": 0.066}}}, "ground_state": {"method": "r²SCAN", "program": "dft", "energy_above_hull_meV_per_atom": 0, "magnetic_order": "none"}, "notes_on_the_results": {"notes": ["The zone's boundary is listed only where a wave doubles the cell. The softest mode there has 61% of its kinetic energy on Pt and 28% on Sb. Pt moves furthest."]}, "run_times": {"this_property": ["r²SCAN single point (12 atoms, 256 k-points): 29 s on 4 vCPUs (AMD EPYC).", "r²SCAN single point, 45 runs: from 22 s (12 atoms, 256 k-points) to 75 s (24 atoms, 128 k-points) on 16 vCPUs (AMD EPYC), summing to 40 min.", "r²SCAN DFPT permittivity and Born charges with their ground state (12 atoms, 5×5×5 k-mesh, further k-points of its own for the field's response): 24 s on 16 vCPUs (AMD EPYC).", "phonopy, phonon spectrum and thermal properties from given force constants (12 atoms): 3 s on 4 vCPUs (AMD EPYC).", "phonopy, phonon density of states from given force constants (12 atoms): 2 s on 4 vCPUs (AMD EPYC).", "phonopy, phonon dispersion from given force constants (12 atoms): 2 s on 4 vCPUs (AMD EPYC).", "Together these used 11 vCPU-hours."]}}